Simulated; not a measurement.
{"formula": "Sr3IrC4", "space_group": "C2/m", "property": "orbital make-up of the electronic states", "method": {"name": "r²SCAN, with Löwdin's projections of the states", "program": "our DFT code", "known_error": "In our tests on 61 crystals, our DFT code and VASP agreed within 0.05 eV on a centre and 1 point on a share nine times in ten, but another choice of orbitals often changes a share by 10 to 60% of itself, and typically moves a centre by 0.1 eV, or by 0.3 for an early metal's d and 0.7 for a metal's p."}, "notes": ["Our DFT code projects the states on free atoms' orbitals, made orthogonal by Löwdin's method, and our own script averages over energy, so counts and shares are approximate.", "A shell's centre is the mean energy of the middle 80% of its filled states, over all its element's atoms, and its marks are the means around their 10% and 90% points. Its count includes its share of the bonds, so a formally empty shell has one too.", "Energies are from the Fermi level, and states are counted down to −12 eV, or −17 for C 2p. A shell may have gaps between its marks, so its centre is a mean and needn't be a level. Weight in a distant band can pull a mark far out, and the centre too.", "Densities of states are of both spins, and are converged to about 5%, except beside narrow peaks and in dips. Those at the Fermi level are averaged over about 0.1 eV, so beside a steep edge they take in its tail.", "The rest of the states lies in shells that aren't named, such as most elements' outer s, or in no orbital, as between the atoms. Most metals' empty p shells aren't projected on, so their neighbours' counts and shares take in part of that weight.", "The empty d shell of Sr is projected on for the shares, and not for the counts.", "The d shell of Sr is wide enough to take in part of the neighbours' states, so its weight at the Fermi level can be too high.", "These states are calculated without spin–orbit coupling, which would split Ir 5d."], "structure": {"cell": {"a": 16.376, "b": 3.908, "c": 4.826, "beta": 102.02}, "sites": [["Sr", "2a", 0, 0, 0], ["Sr", "4i", 0.1694, 0, 0.7047], ["Ir", "2d", 0, 0.5, 0.5], ["C", "4i", 0.3391, 0, 0.7979], ["C", "4i", 0.4018, 0, 0.6731]], "relaxed_in": "r²SCAN", "starting_structure": "a calculated one from the Alexandria database"}, "values": {"filled_shells": {"Ir 5d": {"electrons_per_atom": 8.3, "centre_eV": -2.61, "lower_mark_eV": -6.0, "upper_mark_eV": -1.7}, "C 2p": {"electrons_per_atom": 3.4, "centre_eV": -4.98, "lower_mark_eV": -10.0, "upper_mark_eV": -2.3}}, "states_at_the_fermi_level_per_eV_per_atom": 0.29, "mean_states_per_eV_per_atom_in_ranges_from_the_fermi_level": {"−1.5 to 0 eV": 0.12, "−0.3 to 0 eV": 0.26, "0 to 0.3 eV": 0.37, "0 to 1.5 eV": 0.32}, "shares_at_the_fermi_level_percent": {"Sr 4d": 45, "C 2p": 35, "Ir 5d": 7, "the rest": 14}, "states_at_the_fermi_level_per_eV_per_atom_of_its_element": {"Sr 4d": 0.35, "Ir 5d": 0.15, "C 2p": 0.2}}, "ground_state": {"method": "r²SCAN", "program": "our DFT code", "energy_above_hull_meV_per_atom": 0, "magnetic_order": "none"}, "notes_on_the_results": {"notes": ["Within 1.5 eV of the Fermi level the density of states, per eV and atom and averaged over about 0.1 eV, is highest (0.42) at +0.30 eV. It stays above half of that from −0.28 to +0.72 eV. Within 1.5 eV of the Fermi level it is lowest (0.010) at −0.90 eV."]}, "run_times": {"this_property": ["Our DFT code, r²SCAN single point with density of states, 2 runs (8 atoms, 648 k-points, 4,046-point k-mesh for the density of states): 39 to 40 s each on 16 vCPUs (AMD EPYC).", "Of these, the runs added for the analysis of the shells (methods run: r²SCAN) used 11 vCPU-minutes.", "Of these, the runs added for the analysis of the Fermi level (methods run: r²SCAN) used 10 vCPU-minutes.", "A calculation may also rest on runs that weren't added for it."]}}